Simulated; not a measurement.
{"formula": "C13H10BF2N3", "space_group": "Cc", "property": "effective masses", "method": {"name": "r²SCAN+rVV10 without spin–orbit coupling or phonons, as the bare bands' conductivity masses, averaged over each edge's carriers at 300 K", "program": "The DFT code and BoltzTraP2 26.3.1"}, "notes": ["A carrier's mass is the harmonic mean over directions.", "The distance to the next band is the least at one k-point, among the states within 0.1 eV of the edge.", "Coordinates of k are in the reciprocal axes of the conventional cell."], "caution": "The crystal's structure or ground state is in some doubt; see the notes after the results.", "values": {"electron_mass_mₑ": 3.7, "electron_masses_by_direction_mₑ": {"along b": 2.0, "along c": 3.5, "normal to the bc plane": 46}, "electron_density_of_states_mass_mₑ": 5.1, "effective_density_of_conduction_states_at_300_K_per_cm3": 2.9e+20, "conduction_bottom_at": "near k = (0, 0.55, 0)", "distance_to_the_next_conduction_band_eV": 0.15, "hole_mass_mₑ": 11, "hole_masses_by_direction_mₑ": {"at 24° from the normal to the ab plane": 6.8, "at 4° from [10−1]": 15, "along b": 16}, "hole_density_of_states_mass_mₑ": 10, "effective_density_of_valence_states_at_300_K_per_cm3": 8e+20, "valence_top_at": "near k = (0.3, 0.03, 0.37)", "distance_to_the_next_valence_band_eV": 0.0}, "structure": {"cell": {"a": 16.135, "b": 9.997, "c": 7.255, "beta": 110.16}, "sites": [["C", "4a", 0, 0.0269, 0], ["C", "4a", 0.0358, 0.0976, 0.5804], ["C", "4a", 0.121, 0.0742, 0.7089], ["C", "4a", 0.1353, 0.0634, 0.2075], ["C", "4a", 0.2168, 0.3781, 0.6262], ["C", "4a", 0.2771, 0.2765, 0.6367], ["C", "4a", 0.3333, 0.2422, 0.1468], ["C", "4a", 0.3521, 0.4626, 0.7754], ["C", "4a", 0.3547, 0.1076, 0.1422], ["C", "4a", 0.3615, 0.3285, 0.7312], ["C", "4a", 0.401, 0.3016, 0.3039], ["C", "4a", 0.4173, 0.4374, 0.3616], ["C", "4a", 0.4347, 0.087, 0.2946], ["H", "4a", 0.0023, 0.1926, 0.5505], ["H", "4a", 0.1457, 0.3788, 0.5673], ["H", "4a", 0.1664, 0.1473, 0.7976], ["H", "4a", 0.1926, 0.1218, 0.2876], ["H", "4a", 0.2337, 0.4238, 0.2215], ["H", "4a", 0.2607, 0.1754, 0.5861], ["H", "4a", 0.2777, 0.293, 0.0433], ["H", "4a", 0.3187, 0.0336, 0.0366], ["H", "4a", 0.4233, 0.2776, 0.7559], ["H", "4a", 0.4742, -0.0026, 0.335], ["B", "4a", 0.0498, 0.2755, 0.0608], ["N", "4a", 0.0633, 0.1238, 0.0831], ["N", "4a", 0.2626, 0.4891, 0.7073], ["N", "4a", 0.4624, 0.203, 0.3912], ["F", "4a", 0.0463, 0.3312, 0.2358], ["F", "4a", 0.1198, 0.3361, 0.0195]], "relaxed_in": "r²SCAN+rVV10", "starting_structure": "a measured one from the Crystallography Open Database"}, "ground_state": {"method": "r²SCAN+rVV10", "program": "dft", "energy_above_hull_meV_per_atom": 216, "magnetic_order": "none"}, "notes_on_the_results": {"notes": ["The remaining notes are on the crystal's structure and ground state.", "In our tests on crystals of molecules, so narrow a gap in r²SCAN+rVV10 was typically 25 to 40% narrower than HSE06's, which may itself be too narrow."], "on_the_method": {"known_error": "We have no test on crystals of molecules or on bands as narrow as its electrons' and holes', whose masses depend strongly on the functional, and whose real carriers often hop as small polarons."}}, "run_times": {"this_property": ["r²SCAN+rVV10 single point with band energies, 6 runs (58 atoms, 24 k-points): from 9 s (bands at 2 k-points) to 2.7 min (bands at 320 k-points) on 16 vCPUs, summing to 6.4 min.", "BoltzTraP2, band interpolation and Boltzmann transport (58 atoms, 6 bands, 300 irreducible k-points): 3 s on 4 vCPUs (Intel Xeon).", "Together these used 1.7 vCPU-hours."]}}